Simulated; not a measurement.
{"formula": "Ag2Te", "space_group": "P4/nmm", "property": "band gap", "method": {"name": "HSE06, without phonons or spin–orbit coupling, but for the values that name the coupling", "program": "dft", "known_error": "In our tests HSE06 closed several narrow gaps, of up to 0.3 eV, and an optical one of 0.75 eV. A zero can also be false where the real crystal has a lower symmetry."}, "notes": ["The calculation keeps the crystal's symmetry, so it could miss a gap that needs orbitals or charges to order, or atoms to pair.", "The remaining notes are on the crystal's structure and ground state.", "r²SCAN puts Cu's and Ag's filled d levels too high, so such a compound's gap is typically 0.6 to 1.1 eV too narrow, and can close."], "caution": "The crystal's structure or ground state is in some doubt; see the notes after the results.", "structure": {"origin_choice": 2, "cell": {"a": 4.467, "c": 6.795}, "sites": [["Ag", "2a", 0.75, 0.25, 0], ["Ag", "2c", 0.25, 0.25, 0.2852], ["Te", "2c", 0.25, 0.25, 0.7137]], "relaxed_in": "r²SCAN", "starting_structure": "a calculated one from the Alexandria database"}, "values": {"band_gap_eV": 0.0, "band_gap_with_spin_orbit_eV": 0.0}, "measured": ["Measured on Ag2Te (P21/c): band gap 0.06 eV.", "Measured on Ag2Te (P21/c): band gap 0.01 eV (absorption derived from THz-to-UV reflectivity)."], "ground_state": {"method": "r²SCAN", "program": "dft", "energy_above_hull_meV_per_atom": 30, "band_gap_eV": 0.0, "band_gap_with_spin_orbit_eV": 0.0, "magnetic_order": "none"}, "notes_on_the_results": {"notes": ["The valence and conduction bands overlap, by at least 0.36 eV.", "When HSE06 is made self-consistent with spin–orbit coupling, any gap is still under 0.05 eV.", "The remaining notes are on the crystal's structure and ground state.", "The crystal lies 30 meV per atom above another structure of this formula, one from our own calculations in space group P2_1/c.", "Another structure of this formula, a measured one (COD 2001429) in space group P2_1/c, lies 21 meV per atom below the crystal."]}, "run_times": {"this_property": ["HSE06 single point with band energies (6 atoms, 108 k-points, bands at 5 k-points): 23 s on 16 vCPUs (Intel Xeon).", "HSE06 single point (6 atoms, 108 k-points): 19 s on 16 vCPUs (Intel Xeon).", "HSE06+SOC single point with band energies (6 atoms, 108 k-points, bands at 2 k-points): 3.3 min on 16 vCPUs (Intel Xeon).", "Together these used 64 vCPU-minutes."]}}